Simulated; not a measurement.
{"material": "Ho on 4H-SiC(0001)", "family": "contacts to silicon carbide", "design": {"semiconductor": "4H-SiC", "face": "(0001)", "contact": "Ho"}, "name": "Ho on 4H-SiC(0001)", "semiconductor": "4H-SiC", "semiconductor_face": "(0001)", "contact": "Ho", "contact_structure": "hcp", "contact_space_group": "P6_3/mmc", "spin": "none, so any magnetic order is left out", "terminating_element": null, "segregated_element": null, "method": "Periodic cells of alternating semiconductor and contact, each with two interfaces and its own orientation of the contact, which takes the strain. The learned potential PET-MAD chose each cell's endings and arrangement. Our DFT code then relaxed all but the semiconductor's middle in r²SCAN (PAW, 480 eV). A barrier joins r²SCAN's Fermi level to the bulk's HSE06 band edges through the electrostatic potential in that middle, with spin–orbit coupling in the valence edge. It is the named face's, and the interface energy is the mean of that face's and the opposite one's. The interface energy is against the bulk semiconductor and the strained contact, whose strain energy is the learned potential's, at the chemical potentials given, and against the pure element for any added atoms. A relaxation has settled once its forces are under 0.12 eV/Å and the next step promises under 0.03 eV, or once they are under 0.35 eV/Å and two steps have gained under 0.03 eV.", "check_against_measurements": {"summary": "This method failed its comparison with measurements on such contacts. Against 8 published barriers of cleanly laid or reacted contacts on bare 6H-SiC, it was 0.39 eV off (root mean square), and 0.18 eV too high on average. Seven more, on oxygen-covered 3C-SiC, were 0.71 eV too low. Over all 15, the difference between two contacts was 0.51 eV off, which is worse than the 0.41 eV of predicting none, and had the right sign in only 12 of 23 pairs that differ by 0.2 eV or more. Most compounds, and interface energies, are unchecked. The calculated gaps are 0.11 to 0.14 eV under the measured ones in Hara's thesis (Kyoto University). So these values are this method's, and aren't known to be a real contact's.", "properties": {}}, "known_limit": "Where our DFT code holds a lanthanide's 4f shell in the core, it uses pslibrary's PAW files with an added f projector. That projector was set by agreement with VASP, so a repeat in VASP isn't wholly independent.", "notes": ["on this polar face the barrier is rough, as the potential's slope in the semiconductor's middle is followed in a straight line to the face", "the 4f electrons of Ho are held in the core, as for a trivalent atom", "every interface is clean and at 0 K; the search lets the outer 3 to 4 Å of each crystal mix, which for a reactive metal can take up most or all of the contact, as that may be only 11 Å thick", "the search is short and can miss the lowest arrangement, and the barriers have no image lowering or band bending", "the k-mesh is shifted to leave out the zone's centre, so states at a band's very edge aren't sampled; a negative barrier means that the Fermi level lies in the band, and its size is rough", "VASP supplied the band edges' small steps from the k-mesh to the true extrema, and the spin–orbit shift", "the learned potential was given Y in place of Ho", "the search could add or remove outer atoms, so the element that meets the contact needn't be the one that usually ends this face"], "caution": "Some of these results are doubtful; see the notes after them.", "electron_barrier_eV": 1.36, "hole_barrier_eV": 1.77, "hse06_band_gap_eV": 3.14, "interface_energy_J_per_m2": 0.26, "values_are": "means over the cells", "cells_without_a_result": 0, "barrier_standard_error_eV": 0.27, "barrier_standard_error_is": "from the 0.27 eV by which such a contact's cells usually scatter", "chemical_potentials_against_the_elements_eV": {"Si": -0.36, "C": -0.36, "Ho": 0.0}, "cells": [{"contact_face": "(0001)", "contact_strains_percent": [-1.5, -1.5], "area_angstrom2": 32.8, "formula": "C36Ho18Si38", "electron_barrier_eV": 1.36, "hole_barrier_eV": 1.77, "interface_energy_J_per_m2": 0.26, "rough_electron_barrier_at_the_opposite_face_eV": 1.59, "k_mesh": [6, 6, 1], "largest_force_eV_per_angstrom": 0.068, "relaxation_settled": true, "thickest_mixed_layer_angstrom": 2.4, "contact_atoms": 18, "contact_atoms_over_3.6_angstrom_from_the_semiconductors": 9, "structure_from_the_learned_potential": {"lattice_angstrom": [[6.152, 0.0, 0.0], [-3.076, 5.327, 0.0], [0.917, -0.098, 41.558]], "species": ["Ho", "Ho", "Ho", "Ho", "Ho", "Ho", "C", "C", "C", "C", "Si", "Si", "Si", "Si", "C", "C", "C", "C", "Si", "Si", "Si", "Si", "C", "C", "C", "C", "Si", "Si", "Si", "Si", "C", "C", "C", "C", "Si", "Si", "Si", "Si", "C", "C", "C", "C", "Si", "Si", "Si", "Si", "C", "C", "C", "C", "Si", "Si", "Si", "Si", "C", "C", "C", "C", "Si", "Si", "Si", "Si", "C", "C", "C", "C", "Si", "Si", "Si", "Si", "C", "C", "C", "C", "Si", "Si", "Si", "Si", "Ho", "Ho", "Ho", "Si", "Si", "Ho", "Ho", "Ho", "Ho", "Ho", "Ho", "Ho", "Ho", "Ho"], "cartesian_positions_angstrom": [[1.016, 1.836, -15.407], [-2.017, 3.536, -15.401], [0.97, 5.311, -15.405], [-0.027, 0.013, -12.654], [3.055, 1.782, -12.496], [-0.017, 3.554, -12.206], [4.603, 2.653, -10.451], [3.072, 0.008, -10.453], [1.544, 2.659, -10.451], [-3.078, 5.326, -10.336], [1.553, 4.449, -9.783], [-1.56, 4.446, -9.784], [0.0, 1.755, -9.781], [3.074, 1.772, -9.736], [1.529, 4.433, -7.878], [-1.531, 4.432, -7.878], [-0.001, 1.783, -7.876], [3.074, 1.774, -7.857], [4.618, 0.882, -7.245], [3.075, 3.556, -7.245], [1.532, 0.882, -7.245], [-0.001, 3.55, -7.242], [-0.0, 3.551, -5.346], [1.537, 0.886, -5.35], [3.076, 3.552, -5.35], [4.615, 0.886, -5.349], [1.537, 4.438, -4.725], [3.076, 1.775, -4.727], [-1.538, 4.438, -4.725], [-0.0, 1.775, -4.725], [1.538, 4.44, -2.836], [3.076, 1.776, -2.836], [-1.538, 4.44, -2.836], [0.0, 1.776, -2.836], [0.0, 0.0, -2.205], [-1.538, 2.664, -2.205], [3.076, 0.0, -2.205], [1.538, 2.664, -2.205], [0.0, 0.0, -0.312], [-1.538, 2.664, -0.312], [3.076, 0.0, -0.312], [1.538, 2.664, -0.312], [1.538, 4.44, 0.312], [3.076, 1.776, 0.312], [-1.538, 4.44, 0.312], [0.0, 1.776, 0.312], [1.538, 4.44, 2.199], [3.076, 1.776, 2.199], [-1.538, 4.44, 2.199], [0.0, 1.776, 2.199], [0.0, 3.552, 2.83], [1.538, 0.888, 2.83], [3.076, 3.552, 2.83], [4.614, 0.888, 2.83], [0.001, 3.554, 4.727], [1.539, 0.891, 4.727], [3.075, 3.553, 4.727], [4.614, 0.89, 4.731], [1.538, 4.44, 5.351], [3.075, 1.778, 5.351], [-1.538, 4.441, 5.345], [0.002, 1.778, 5.351], [-1.538, 4.441, 7.233], [3.075, 1.778, 7.248], [1.538, 4.442, 7.248], [0.002, 1.779, 7.248], [1.54, 2.668, 7.876], [-0.006, 5.327, 7.868], [-1.538, 2.671, 7.868], [-3.07, 5.328, 7.869], [-1.539, 2.677, 9.767], [-3.065, 5.323, 9.769], [-0.018, 5.32, 9.767], [1.542, 2.669, 9.799], [-0.001, 1.778, 10.391], [1.536, 4.454, 10.392], [3.084, 1.77, 10.391], [-1.543, 4.436, 10.472], [4.641, 0.912, 12.747], [1.528, 2.667, 12.769], [-1.617, 4.392, 14.202], [3.094, 1.564, 15.087], [1.359, 4.578, 15.089], [-0.077, 1.739, 16.111], [2.93, 3.478, 17.33], [-0.184, 5.241, 17.473], [1.907, 1.694, 20.307], [-1.142, 3.416, 20.286], [1.967, 5.251, 20.292], [0.906, 3.462, 23.22], [-2.17, 5.236, 23.255], [3.988, 1.686, 23.231]]}, "structure_relaxed_in_r2scan": {"lattice_angstrom": [[6.152, 0.0, 0.0], [-3.076, 5.327, 0.0], [0.916, -0.124, 41.063]], "species": ["Ho", "Ho", "Ho", "Ho", "Ho", "Ho", "C", "C", "C", "C", "Si", "Si", "Si", "Si", "C", "C", "C", "C", "Si", "Si", "Si", "Si", "C", "C", "C", "C", "Si", "Si", "Si", "Si", "C", "C", "C", "C", "Si", "Si", "Si", "Si", "C", "C", "C", "C", "Si", "Si", "Si", "Si", "C", "C", "C", "C", "Si", "Si", "Si", "Si", "C", "C", "C", "C", "Si", "Si", "Si", "Si", "C", "C", "C", "C", "Si", "Si", "Si", "Si", "C", "C", "C", "C", "Si", "Si", "Si", "Si", "Ho", "Ho", "Ho", "Si", "Si", "Ho", "Ho", "Ho", "Ho", "Ho", "Ho", "Ho", "Ho", "Ho"], "cartesian_positions_angstrom": [[1.015, 1.838, -15.361], [-1.997, 3.547, -15.35], [0.983, 5.298, -15.367], [-0.011, 0.001, -12.645], [3.07, 1.774, -12.486], [-0.004, 3.55, -12.138], [4.599, 2.654, -10.461], [3.072, 0.016, -10.462], [1.55, 2.658, -10.461], [-3.078, 5.328, -10.339], [1.558, 4.453, -9.784], [-1.562, 4.452, -9.784], [-0.001, 1.75, -9.783], [3.074, 1.776, -9.74], [1.528, 4.436, -7.878], [-1.531, 4.434, -7.879], [-0.0, 1.785, -7.878], [3.075, 1.776, -7.867], [4.618, 0.886, -7.25], [3.074, 3.557, -7.25], [1.532, 0.885, -7.25], [-0.001, 3.552, -7.243], [-0.0, 3.552, -5.346], [1.537, 0.887, -5.352], [3.075, 3.552, -5.352], [4.614, 0.888, -5.352], [1.537, 4.439, -4.726], [3.075, 1.776, -4.728], [-1.538, 4.439, -4.726], [-0.0, 1.776, -4.726], [1.538, 4.44, -2.836], [3.076, 1.776, -2.836], [-1.538, 4.44, -2.836], [0.0, 1.776, -2.836], [0.0, 0.0, -2.205], [-1.538, 2.664, -2.205], [3.076, 0.0, -2.205], [1.538, 2.664, -2.205], [0.0, 0.0, -0.312], [-1.538, 2.664, -0.312], [3.076, 0.0, -0.312], [1.538, 2.664, -0.312], [1.538, 4.44, 0.312], [3.076, 1.776, 0.312], [-1.538, 4.44, 0.312], [0.0, 1.776, 0.312], [1.538, 4.44, 2.199], [3.076, 1.776, 2.199], [-1.538, 4.44, 2.199], [0.0, 1.776, 2.199], [0.0, 3.552, 2.83], [1.538, 0.888, 2.83], [3.076, 3.552, 2.83], [4.614, 0.888, 2.83], [0.003, 3.554, 4.729], [1.54, 0.891, 4.729], [3.079, 3.555, 4.73], [4.616, 0.891, 4.73], [1.541, 4.442, 5.356], [3.078, 1.779, 5.356], [-1.534, 4.443, 5.356], [0.003, 1.779, 5.356], [-1.529, 4.446, 7.253], [3.081, 1.782, 7.251], [1.544, 4.446, 7.251], [0.004, 1.78, 7.25], [1.541, 2.669, 7.868], [0.007, 5.334, 7.89], [-1.532, 2.674, 7.886], [-3.065, 5.332, 7.886], [-1.531, 2.687, 9.788], [-3.052, 5.327, 9.787], [0.006, 5.336, 9.796], [1.537, 2.671, 9.784], [0.007, 1.783, 10.397], [1.556, 4.437, 10.396], [3.073, 1.8, 10.393], [-1.522, 4.45, 10.56], [4.575, 0.886, 12.6], [1.493, 2.655, 12.751], [-1.669, 4.384, 14.16], [3.096, 1.534, 15.002], [1.313, 4.616, 15.009], [-0.132, 1.718, 16.253], [2.883, 3.467, 17.214], [-0.219, 5.251, 17.396], [1.894, 1.656, 20.097], [-1.128, 3.339, 20.034], [1.976, 5.209, 20.111], [0.896, 3.425, 22.897], [-2.165, 5.198, 22.942], [3.989, 1.669, 22.909]]}}], "notes_on_the_results": {"notes": ["the chemical potentials given are in the middle of the range that the two crystals allow; the search could add or remove atoms at those, as if from a reservoir, and the interface energy includes what that gained; had the two crystals been their only source, with pure elements left over, the same cells would give about 0.4 J/m², or less if those elements reacted in turn", "in its cell the two crystals have mixed, so the interface isn't abrupt: the barrier there is that of the mixed layer found, and not of the contact's own crystal and face, and the interface energy includes the heat of that reaction, as far as this thin cell and short search let it go"]}, "run_times": ["structure search with the learned potential PET-MAD (92 atoms): 599 s on 16 vCPUs (AMD EPYC).", "r²SCAN relaxation in our DFT code (92 atoms): 156 s on 16 vCPUs (Intel Xeon).", "r²SCAN single point in our DFT code (92 atoms): 255 s on 16 vCPUs (AMD EPYC)."]}